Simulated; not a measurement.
{"formula": "Cd2SnAs4", "space_group": "Pnma", "property": "band gap under pressure", "method": {"name": "r²SCAN+rVV10, from cells of slightly less and more volume with the shape and atoms relaxed, at 0 K", "program": "dft", "known_error": "In our tests of r²SCAN on nine mostly stiff crystals without moments, the gap's dE/d ln V was on average 1.0 eV from the measured one and its dE/dP 7 meV per GPa, though a soft crystal's error per GPa can be many times that."}, "notes": ["The slopes leave out spin–orbit coupling, which can change them."], "caution": "The crystal's structure or ground state is in some doubt; see the notes after the results.", "structure": {"cell": {"a": 7.297, "b": 7.704, "c": 12.842}, "sites": [["Cd", "8d", 0.086, 0.0305, 0.1279], ["Sn", "4c", 0.4211, 0.25, 0.9152], ["As", "4c", 0.0731, 0.25, 0.961], ["As", "4c", 0.1136, 0.25, 0.4092], ["As", "8d", 0.0575, 0.523, 0.681]], "relaxed_in": "r²SCAN+rVV10", "starting_structure": "a guess, made by putting other elements into another crystal's structure, and relaxing or resizing it with learned potentials"}, "values": {"gap_slope_with_pressure_meV_per_GPa": 35.2, "gap_slope_with_log_volume_eV": -1.69, "least_direct_gap_slope_with_log_volume_eV": -1.98, "hydrostatic_bulk_modulus_GPa": 48.1}, "ground_state": {"method": "r²SCAN+rVV10", "program": "dft", "energy_above_hull_meV_per_atom": 15, "band_gap_eV": 0.44, "band_gap_with_spin_orbit_eV": 0.44, "magnetic_order": "none"}, "notes_on_the_results": {"notes": ["With 2% less and more volume (steps of 0.02 in ln V), and the shape and atoms relaxed, the pressure changes by +1.00 and −0.92 GPa, which is a bulk modulus of 48.1 GPa. Each 1% of volume changes a by 0.48%, b by 0.27% and c by 0.25%.", "The r²SCAN+rVV10 gap changes by +32 meV when squeezed and by −36 meV when stretched, so dE/d ln V is −1.69 eV and dE/dP is 35.2 meV per GPa.", "The least direct gap changes by +38 meV when squeezed and by −41 meV when stretched, so its dE/d ln V is −1.98 eV and its dE/dP is 41.1 meV per GPa.", "The remaining notes are on the crystal's structure and ground state.", "In r²SCAN+rVV10, a gap as narrow as this crystal's is often half the real one, or less."]}, "run_times": {"this_property": ["r²SCAN+rVV10 relaxation in a fixed cell, 6 runs (28 atoms, 75 k-points): from 20 s (1 step) to 65 s (6 steps) on 16 vCPUs (AMD EPYC), summing to 4.5 min.", "r²SCAN+rVV10 single point with band energies, 3 runs (28 atoms, 36 k-points, bands at 37 k-points): 26 to 30 s each on 16 vCPUs (AMD EPYC), summing to 86 s.", "Together these used 95 vCPU-minutes."]}}